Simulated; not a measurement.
{"formula": "La3Sb2Se", "space_group": "Immm", "property": "relaxed structure and formation energy", "method": {"name": "r²SCAN+rVV10", "program": "dft"}, "notes": ["A learned potential took the relaxation's first steps, and DFT finished it. No distortion of lower symmetry was looked for, except any that an order of spins or orbitals brings, so the crystal may be unstable against one.", "The values with spin–orbit coupling rest on a further run, with no atom moved. All the others leave it out.", "The hull is built from a list of measured and predicted phases of these elements, in the same method. Most of those were relaxed by a learned potential and then loosely by DFT, which in a few left the potential's cell as it was.", "The states at the Fermi level are averaged over about 0.1 eV.", "A label such as La1 counts that element's sites, in the structure's order.", "The formation energy is relative to double hcp La, rhombohedral Sb and trigonal Se."], "values": {"formation_energy_eV_per_atom": -1.782, "energy_above_hull_meV_per_atom": 0, "cohesive_energy_eV_per_atom": 5.28, "band_gap_eV": 0.0, "states_at_fermi_level_per_eV_per_atom": 0.34, "unenhanced_sommerfeld_coefficient_mJ_per_K2_per_mol_of_atoms": 0.81, "density_g_per_cm3": 6.28, "volume_Å3_per_atom": 32.58, "magnetic_order": "none", "formation_energy_with_spin_orbit_eV_per_atom": -1.785, "band_gap_with_spin_orbit_eV": 0.0, "states_at_fermi_level_with_spin_orbit_per_eV_per_atom": 0.34, "dimensions_of_bonding": 3, "is_polar": false, "nearest_neighbours_Å": {"La–Se": 3.15, "La–Sb": 3.2}, "neighbours": {"La1": "2 Se at 3.20 Å and 4 Sb at 3.21 Å", "La2": "2 Se at 3.15 Å and 4 Sb (2 at 3.20 and 2 at 3.22 Å)", "Sb": "6 La (2 at 3.20, 2 at 3.21 and 2 at 3.22 Å) [octahedron]", "Se": "6 La (4 at 3.15 and 2 at 3.20 Å) [SeLa₆ octahedron]"}, "lowest_mixture_of_other_formulas": [{"formula": "La6Sb5Se", "space_group": "C2/m", "share_of_atoms": 0.8, "formation_energy_eV_per_atom": -1.66, "structure_is_from": "Alexandria"}, {"formula": "LaSe", "space_group": "Fm-3m", "share_of_atoms": 0.2, "formation_energy_eV_per_atom": -2.274, "structure_is_from": "the Materials Project"}], "energy_above_that_mixture_meV_per_atom": 0}, "structure": {"cell": {"a": 4.521, "b": 6.395, "c": 13.524}, "sites": [["La", "2a", 0, 0, 0], ["La", "4i", 0, 0, 0.3382], ["Sb", "4j", 0.5, 0, 0.1684], ["Se", "2d", 0.5, 0, 0.5]], "relaxed_in": "r²SCAN+rVV10", "before_relaxation": {"source": "a calculated one from the Alexandria database", "space_group": "Immm", "cell": {"a": 4.532, "b": 6.421, "c": 13.541}, "sites": [["La", "2a", 0, 0, 0], ["La", "4i", 0, 0, 0.3387], ["Sb", "4j", 0.5, 0, 0.1687], ["Se", "2d", 0.5, 0, 0.5]]}}, "notes_on_the_results": {"notes": ["Another structure of this formula, one from Alexandria in space group Fddd, is level with the crystal, and has nearly the same volume.", "No lower state came from starting with parallel spins."], "on_the_method": {"known_error": "On compounds with a large volume per atom in our tests, it missed measured formation enthalpies by 0.06 eV per atom and volumes by 1.7% on average. Its competing phases and elements may have used any of our builds. Put on one zero, their energies agreed within 0.13 meV per atom in nine of ten, but about one magnetic run in fifty ended in another state."}}, "run_times": {"relaxation_and_ground_state": ["The learned potential PET-MAD, first guess at the structure, which DFT may not use (6 atoms): 14 s on 4 vCPUs (AMD EPYC).", "r²SCAN+rVV10 single point, 5 runs (6 atoms): from 11 s (160 k-points, light settings) to 27 s (160 k-points, spin-polarised, light settings) on 4 vCPUs (Intel Xeon), summing to 97 s.", "r²SCAN+rVV10 relaxation (6 atoms, 192 k-points, 5 steps): 8 s on 16 vCPUs (AMD EPYC).", "r²SCAN+rVV10 single point with band energies (6 atoms, 240 k-points, bands at 220 k-points): 13 s on 16 vCPUs (Intel Xeon).", "r²SCAN+rVV10 single point with density of states (6 atoms, 135 k-points, 1,080-point k-mesh for the density of states): 10 s on 16 vCPUs (Intel Xeon).", "r²SCAN+rVV10+SOC single point with density of states (6 atoms, 135 k-points, 1,080-point k-mesh for the density of states): 16 s on 16 vCPUs (AMD EPYC).", "Together these used 20 vCPU-minutes."]}}